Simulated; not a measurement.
{"formula": "CaNb2O6", "space_group": "P-31m", "property": "relaxed structure and formation energy", "method": {"name": "r²SCAN", "program": "dft", "known_error": "On oxides and halides in our tests, it missed measured formation enthalpies by 0.07 eV per atom and volumes by 1% on average. Its competing phases and elements may have used any of our builds. Put on one zero, their energies agreed within 0.13 meV per atom in nine of ten, but about one magnetic run in fifty ended in another state."}, "notes": ["The hull is built from a list of measured and predicted phases of these elements, in the same method. Most of those were relaxed by a learned potential and then loosely by DFT, which in a few left the potential's cell as it was.", "In our tests the cohesive energies of 22 transition metals missed by 0.4 eV per atom on average, and a compound carries its elements' errors in proportion.", "The formation energy is relative to fcc Ca, bcc Nb and O₂ molecules.", "In a wide-gap oxide of Ti, V, Nb, Ta, Mo or W, the gap in r²SCAN is typically 0 to 15% below the measured edge of absorption, by our tests."], "caution": "Some of these results are doubtful; see the notes after them.", "values": {"formation_energy_eV_per_atom": -3.081, "energy_above_hull_meV_per_atom": 47, "cohesive_energy_eV_per_atom": 6.64, "band_gap_eV": 4.09, "gap_is_direct": true, "least_direct_gap_eV": 4.09, "density_g_per_cm3": 4.48, "volume_Å3_per_atom": 13.27, "magnetic_order": "none", "dimensions_of_bonding": 3, "is_polar": false, "nearest_neighbours_Å": {"Nb–O": 1.99, "Ca–O": 2.4}, "neighbours": {"Ca": "6 O at 2.40 Å [CaO₆ octahedron]", "Nb": "6 O at 1.99 Å [NbO₆ octahedron, angles 80 to 94°]", "O": "2 Nb at 1.99 Å (100° apart) and 1 Ca at 2.40 Å"}, "shortest_distances_of_other_pairs_Å": {"Nb–Nb": 3.05, "Ca–Nb": 3.93}, "lowest_mixture_of_other_formulas": [{"formula": "CaNb4O11", "space_group": "P6_322", "share_of_atoms": 0.593, "formation_energy_eV_per_atom": -3.021, "structure_is_by_analogy": true}, {"formula": "Ca2Nb2O7", "space_group": "P2_1", "share_of_atoms": 0.407, "formation_energy_eV_per_atom": -3.2, "structure_is_from": "the Materials Project"}], "energy_above_that_mixture_meV_per_atom": 13}, "measured": ["Measured on CaNb2O6 (Pbcn): density 4.76 g/cm³ (from XRD lattice parameters).", "Measured on CaNb2O6 (orthorhombic, Pbcn): density 4.78 g/cm³ (single crystal, X-ray density, X-ray diffraction).", "Measured on CaNb2O6 (Pbcn): formation enthalpy -2664 kJ/mol (powder, 298.15 K).", "Measured on CaNb2O6 (Pbcn): formation enthalpy -2675.2 kJ/mol (298 K).", "Measured on CaNb2O6 (Pbcn): volume 12.41 Å³/atom (diffraction)."], "structure": {"cell": {"a": 5.276, "c": 4.953}, "sites": [["Ca", "1a", 0, 0, 0], ["Nb", "2d", "1/3", "2/3", 0.5], ["O", "6k", 0.3695, 0, 0.283]], "relaxed_in": "r²SCAN", "before_relaxation": {"source": "a calculated one from the Open Quantum Materials Database", "space_group": "P-31m", "cell": {"a": 5.301, "c": 4.893}, "sites": [["Ca", "1a", 0, 0, 0], ["Nb", "2d", "1/3", "2/3", 0.5], ["O", "6k", 0.366, 0, 0.2771]]}}, "notes_on_the_results": {"notes": ["A learned potential took the relaxation's first steps, and DFT finished it. Its relaxation looked for no distortion of lower symmetry, except any that an order of spins or orbitals brings. A separate calculation of its harmonic phonons, in the same method, gave an imaginary mode. That may mean that the crystal would distort at 0 K. These values are for the structure as given.", "Through its 6 O, Ca shares corners with 12 Nb. Through its 6 O, Nb shares edges with 3 Nb, and corners with 6 Ca.", "The crystal lies 47 meV per atom above another structure of this formula, a measured one (COD 9000191) in space group Pbcn. That structure has a formation energy of −3.127 eV per atom and 12.6 Å³ per atom, and is listed with 36 atoms in its primitive cell. On its own mesh of k-points, that structure's gap is 4.2 eV in r²SCAN.", "No moments survive from a start with parallel spins.", "The band gap is direct, at M. The conduction bands are as low at Γ, to within 0.01 eV."]}, "run_times": {"relaxation_and_ground_state": ["The learned potential PET-MAD, first guess at the structure, which DFT may not use (9 atoms): 16 s on 4 vCPUs (AMD EPYC).", "r²SCAN single point, 2 runs (9 atoms): 9 s (96 k-points, spin-polarised) and 10 s (392 k-points) on 4 vCPUs (AMD EPYC).", "r²SCAN relaxation (9 atoms, 96 k-points, 6 steps): 9 s on 4 vCPUs (AMD EPYC).", "r²SCAN single point with band energies, 2 runs (9 atoms, 96 k-points): 5 s (bands at 9 k-points) and 13 s (bands at 82 k-points) on 4 vCPUs (AMD EPYC).", "Together these used 4.1 vCPU-minutes."]}}